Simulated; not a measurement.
{"formula": "HfTiMnFe", "space_group": "F-43m", "property": "magnetic ground state among collinear orders", "method": {"name": "r²SCAN", "program": "dft", "known_error": "On metals of V to Ni other than oxides and halides in our tests, it told rightly whether a magnet has a net moment or is an antiferromagnet in 82 of 96, made strong magnets' net moments 14% too large on average, and gave moments to 13 of 22 that have no magnetic order. Its competing phases and elements may have used any of our builds. Put on one zero, their energies agreed within 0.13 meV per atom in nine of ten, but about one magnetic run in fifty ended in another state."}, "notes": ["The moments are spins alone, and a site's is that within a sphere whose radius is about 0.4 of its atom's shortest bond.", "The values with spin–orbit coupling rest on a further run, with no atom moved and the spins started along c. All the others leave it out.", "Moments that are too large can reverse the polarisation's sign, as they do in iron.", "r²SCAN puts the magnetic metals Cr, Fe and Co too low in energy beside many of their compounds, so one that has been made can seem unstable, most of all where that element is among its competing phases.", "In our tests r²SCAN made most magnetic metals' net moments too large, a few by over half. A weak moment can be several times too large, and even a large one may not be real."], "caution": "Some of these results are doubtful; see the notes after them.", "structure": {"cell": {"a": 6.313}, "sites": [["Hf", "4a", 0, 0, 0], ["Ti", "4b", 0.5, 0.5, 0.5], ["Mn", "4c", 0.25, 0.25, 0.25], ["Fe", "4d", 0.75, 0.75, 0.75]], "relaxed_in": "r²SCAN", "starting_structure": "a calculated one from the Alexandria database"}, "values": {"magnetic_order": "ferrimagnetic", "kind_of_order_is_decided_in_this_method": true, "net_moment_μB_per_formula_unit": 2.88, "magnetisation_T": 0.53, "site_moments_μB": {"Hf": -0.4, "Ti": -1.13, "Mn": 3.12, "Fe": 2.26}, "spin_polarisation_at_fermi_level_percent": -38, "with_spin_orbit": {"sizes_of_spin_moments_μB": {"Hf": 0.4, "Ti": 1.13, "Mn": 3.11, "Fe": 2.26}, "net_spin_moment_μB_per_formula_unit": 2.89}, "without_it_on_the_same_k_points": {"sizes_of_spin_moments_μB": {"Hf": 0.4, "Ti": 1.13, "Mn": 3.12, "Fe": 2.26}, "net_spin_moment_μB_per_formula_unit": 2.87}, "list_of_orders": [{"order": "the ground state's order (spins opposed in all of the Mn–Ti pairs at 2.73 Å and none of the Fe–Mn pairs at 3.16 Å)", "energy_meV_per_magnetic_atom": 0}, {"order": "spins opposed in 1/3 of the Fe–Mn pairs at 3.16 Å (no moment on Ti)", "energy_meV_per_magnetic_atom": 135}, {"order": "spins opposed in 2/3 of the Fe–Mn pairs at 3.16 Å (no moment on Ti, 2.3 μB on Mn and 1.3 μB on Fe)", "energy_meV_per_magnetic_atom": 257}]}, "ground_state": {"method": "r²SCAN", "program": "dft", "energy_above_hull_meV_per_atom": 101}, "notes_on_the_results": {"notes": ["By their coarse meshes of k-points, the list's energies can be several meV off.", "The polarisation is averaged over about 0.1 eV, and is negative since it favours the minority spin.", "This is the lowest state found from 22 collinear starts. The list's distances and energies, per Mn or Fe atom, are from rougher runs with fewer k-points, on one structure close to the final one. With the two compared states relaxed and with the full k-points, this state lies 52 meV per Mn or Fe atom below the state that parallel spins led to. Some spins of a parallel start turned over by themselves, so there is no relaxed parallel state to compare with."]}}